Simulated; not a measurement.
{"what": "Modifying a surface, as before an etch: added HBr, on a rearranged form of bare anatase TiO₂(001)", "coverage": "7 HBr molecules in the cell, which is 5.5 per nm², or 7/9 for each (1×1) cell of the unreconstructed face", "series": "The coverage changes, through 1, 2, 4, 7, 9 and 14 in the cell.", "method": "Plane-wave PAW DFT in our DFT code, with a smooth cutoff centred on 570 eV, a Γ-centred 2×2 mesh, a dipole correction, and Gaussian smearing of 0.02 eV, extrapolated to zero. Slabs and gases were relaxed in r²SCAN+rVV10. RPBE, rev-vdW-DF2 and HSE06 are single points on the r²SCAN+rVV10 structures and lattice, and of those only rev-vdW-DF2 has dispersion. The cell keeps the untreated lattice, so a modified layer can be strained. Energies have no zero-point, thermal or spin–orbit terms, and none is a barrier. Each slab's energy had a search for lower electronic states, spin-polarised ones included (a lighter one in HSE06). Each gas is the lowest of a few shapes, in each functional's own lowest spin, which needn't be the measured ground state.", "starting_surface": "Ti₃₆O₇₂, over 128.3 Å². The slab was cut from the bulk crystal, with 4 trilayers, of which the lowest 2 are held. Its back is bare and relaxed. This slab is the plain cut, which leaves out any reconstruction of the real clean face. An adsorbate can open its strained Ti–O–Ti bridges. All that, and any count in its name, describes the surface as it was first made. A further search with nothing added, on learned potentials and then in DFT, found a rearranged form, which is the start here. Its energy against the first, in eV a cell, is -0.79 in r²SCAN+rVV10, -2.06 in RPBE and -0.95 in rev-vdW-DF2. Back bonds broken: 8 Ti–O. New ones: 3 Ti–O. Atoms other than H, N, O, S and halogens that lie over 1.2 Å from the first places that they best match: 2 Ti (up to 2.6 Å). Its top, from which heights count, lies 1.7 Å above the first form's. A real surface needn't have this form.", "search": "Basin hopping with short anneals, on the learned potentials PET-MAD-XS and PET-MAD-S (1.6), which have no spin, tried 10,507 structures, with the added atoms on the surface, in its bonds and beneath it. From the lowest, 200 more were tried on another learned potential. The lowest from a search that began on the surface as it was first made was a start and a candidate too. The lowest structures at a neighbouring coverage (after a further search) and with other added elements were also tried here, first on a learned potential. The surface's own atoms could move, but none was added or lost. A structure didn't count if a molecule had come off (but for a hydride that hydrogen bonds hold), if two like added atoms had bonded, if one lay among the held atoms, or if it stood over 6 Å above the starting top. DFT calculated 22 of them and relaxed 20, with PET-MAD-S choosing the optimiser's steps. The lowest in this cell needn't be the real surface's form, nor one that it can reach.", "known_errors": "This surface's values haven't been checked against measurements. On elemental metals, r²SCAN+rVV10 overbound 14 measured adatoms by a mean 12% of their bonds (0.41 eV), and RPBE erred by 5%. Against nine measured enthalpies of reactions among main-group gases, the bare electronic energies were off by a mean 2% (0.16 eV) in r²SCAN+rVV10, 8% in RPBE, 5% in rev-vdW-DF2 and 2% in HSE06. Against four of tungsten's fluorides, which also lack spin–orbit coupling, r²SCAN+rVV10 overbound by a mean 7% (0.9 eV). Removal energies haven't been checked against measurements, and aren't etch rates. They can jump by several eV between coverages, with how well the hole heals. Of about 1,600 whose remaining atoms another calculation also reached, a fifth were over 10% lower with the rest in its lowest known form. RPBE's removal energies can be far below the others'. In one test each on Si, TiN and HfO₂, relaxing the slabs in RPBE at its own volume raised them by 1, 5 and 19% (up to 0.65 eV), which closed under a fifth of that difference. A second search, twice as hard and from another seed, ended over 0.05 eV a cell above or below the first in 3 of 78 plain overlayers, and in 33 of 76 rebuilt layers. Those 33 differed by a median 3% of the mean reaction energy (0.04 eV), and four by over 10%. On the same structures and one k-point, VASP differed from our DFT code by a mean 0.7% in both 173 reaction energies (0.01 eV) and 100 removal energies (0.03 eV). Lower structures can still have been missed. A rebuilt layer's shift of levels depends on the structure that its search ended in, which all the methods share. In 76 such layers a second search moved it by a mean 22% (0.24 eV) in r²SCAN+rVV10, and by up to 2 eV, with a change of sign. It moved 78 plain overlayers' shifts by a mean 4%, and seven of those by 0.05 to 0.5 eV.", "lowest_structure_in_r²SCAN+rVV10": "Back bonds broken in the cell: 3. Added atoms that lie beneath a neighbour, other than H on N, O or a halogen: 0. Atoms other than H, N, O, S and halogens that lie over 1.2 Å from the starting places that they best match: 2 Ti (up to 2.6 Å). Still whole: 0 of the 7 HBr. New bonds among the surface's own atoms: 6 Ti–O. These changes count from the rearranged start. Of the back bonds of the surface as it was first made it breaks fewer (2), so some may only undo that rearrangement. Formed, and still on the surface: 2 H₂O (2 bonded to an atom of the surface).", "reaction_energies_eV (negative is downhill)": [{"reaction": "HBr(g) → HBr(surface, split or whole)", "mean_from_the_starting_surface": {"r²SCAN+rVV10": -1.46, "RPBE": -0.42, "rev-vdW-DF2": -1.2, "HSE06": -1.02}, "methods_on_its_sign": "they agree", "mean_from_4_to_7_in_the_cell": {"r²SCAN+rVV10": -1.06, "RPBE": -0.02, "rev-vdW-DF2": -0.84, "HSE06": -0.53}}], "taking_off_an_atom": {"about": "The energy to take one atom of the surface into the gas, alone or with ligands from within 5 Å. PET-MAD-S ranked up to 12 unlike atoms that have enough within that reach, mostly with only their own and the nearest others, and DFT relaxed what the easiest of those left behind. That had no further search, so each value is an upper bound on its reaction's energy in this cell. A lone atom was taken from a modified site. Bonds and moves are net changes, since a like atom can drop into the hole. Only these products were tried.", "from_this_surface": [{"leaves_as": "TiBr₄(g)", "its_unpaired_electrons_in_r²SCAN+rVV10": 0, "energy_eV": {"r²SCAN+rVV10": 3.83, "RPBE": 0.12, "rev-vdW-DF2": 3.09, "HSE06": 2.03}, "methods_on_the_sign": "they agree", "bonds_cut": {"Ti–O": 5, "Ti–Br": 3}, "its_ligands": "It had 1 of its 4 ligands, and took 3 from other atoms.", "atoms_tried": 7, "largest_move_of_the_rest_Å": 2.79, "with_the_rest_in_its_lowest_known_form": {"about": "Another calculation reached a lower structure of the remaining atoms, by taking TiBr₄ off the surface with added HBr (7 in the cell), in another structure of that surface. Getting there from this one may take several hops, which weren't calculated.", "energy_eV": {"r²SCAN+rVV10": 3.42, "RPBE": 0.16, "rev-vdW-DF2": 2.77, "HSE06": 1.88}}}, {"leaves_as": "H₂O(g)", "its_unpaired_electrons_in_r²SCAN+rVV10": 0, "energy_eV": {"r²SCAN+rVV10": 1.19, "RPBE": 0.41, "rev-vdW-DF2": 1.01, "HSE06": 0.88}, "methods_on_the_sign": "they agree", "bonds_cut": {"Ti–O": 1}, "its_ligands": "It had 2 of its 2 ligands already.", "atoms_tried": 12, "largest_move_of_the_rest_Å": 0.33}]}, "the_modified_layer": {"about": "All in r²SCAN+rVV10, as means over each group. For the surface's own atoms, two numbers are the values before and after the modification. Bonds are judged by distance. A back bond joins two of the starting surface's atoms, other than H and terminal groups, and counts as broken once it's 25% longer or another atom has gone into it. ICOHP (more negative for a stronger covalent bond, and not a bond energy) and the bond order ICOBI come from our DFT code's own, still provisional projection, and compare only between bonds of the same elements. Bader's charges are left out where their basins are in doubt. Löwdin's depend on the projection, and show only trends.", "added_atoms": [{"atoms": "6 Br, bonded to 1 Ti", "height_over_those_Å": 2.35, "Bader_charge_e": -0.55, "Löwdin_charge_e": -0.31, "Br–Ti": {"length_Å": 2.467, "range_Å": [2.37, 2.52], "ICOHP_eV": -3.61, "ICOBI": 0.8}}, {"atoms": "1 Br, bonded to 2 Ti", "height_over_those_Å": 1.61, "Bader_charge_e": -0.57, "Löwdin_charge_e": -0.3, "Br–Ti": {"length_Å": 2.677, "range_Å": [2.46, 2.9], "ICOHP_eV": -2.48, "ICOBI": 0.49}}, {"atoms": "7 H, bonded to 1 O", "height_over_those_Å": 0.39, "Bader_charge_e": 0.62, "Löwdin_charge_e": 0.39, "H–O": {"length_Å": 0.982, "ICOHP_eV": -8.97, "ICOBI": 0.72}}], "lowest_and_highest_added_atom_over_the_starting_top_Å": [-2.36, 0.38], "mean_distance_to_the_nearest_like_added_atom_Å": {"H": 2.11, "Br": 3.95}, "the_surface's_atoms": [{"atoms": "3 O, bonded to 1 H of the added atoms", "rise_Å": -0.24, "Bader_charge_e": [-1.14, -1.25], "change_of_Löwdin_charge_e": -0.02, "back_bonds_an_atom": {"before": 2.3, "kept": 2.3}, "kept_back_bonds": {"to": "Ti", "length_Å": [1.974, 2.066], "ICOHP_eV": [-4.7, -3.12], "ICOBI": [0.79, 0.433]}}, {"atoms": "2 O, bonded to 2 H of the added atoms", "rise_Å": 1.03, "Bader_charge_e": [-1.13, -1.23], "change_of_Löwdin_charge_e": 0.04, "back_bonds_an_atom": {"before": 2.0, "kept": 1.0, "broken": 1.0}, "kept_back_bonds": {"to": "Ti", "length_Å": [1.86, 2.086], "ICOHP_eV": [-5.56, -3.01], "ICOBI": [0.88, 0.41]}}, {"atoms": "8 Ti, bonded to 1 Br of the added atoms", "rise_Å": -0.29, "Bader_charge_e": [2.29, 2.28], "change_of_Löwdin_charge_e": -0.09, "back_bonds_an_atom": {"before": 4.6, "kept": 4.2, "broken": 0.4, "new": {"O": 0.5}}, "kept_back_bonds": {"to": "O", "length_Å": [1.907, 1.943], "ICOHP_eV": [-4.95, -4.41], "ICOBI": [0.793, 0.66]}}], "broken_back_bonds_in_the_cell": 3}, "levels_eV": {"about": "The edges are the highest filled and lowest empty levels on the mesh, from the vacuum over the top face. The whole slab's are often states of its untreated back, so the upper half's take only levels with a third or more of their weight above about the starting slab's middle, and can jump by 1 eV or more as a level crosses that share. They are a thin slab's, which may be surface states, and aren't the bulk's ionisation energy or electron affinity.", "edges": {"r²SCAN+rVV10": {"before": {"whole_slab": [-7.1, -4.71], "upper_half": [-7.31, -4.43]}, "after": {"whole_slab": [-7.11, -5.77], "upper_half": [-7.11, -5.77]}}, "HSE06": {"before": {"whole_slab": [-7.83, -4.29], "upper_half": [-8.03, -4.0]}, "after": {"whole_slab": [-7.55, -5.41], "upper_half": [-7.55, -5.41]}}}, "rise_of_the_vacuum_level_over_the_held_atoms'_potential": {"r²SCAN+rVV10": 1.0, "RPBE": 0.97, "rev-vdW-DF2": 0.84, "HSE06": 1.05}}, "other_structures": {"others_that_r²SCAN+rVV10_relaxed_to_within_0.01_to_0.2_eV_a_cell": 6, "some_with_other_sites_or_bonds (which needn't be the next lowest)": [{"r²SCAN+rVV10_energy_above_this_one_eV_a_cell": 0.17, "added_atoms": "6 H bonded to 1 O; 3 Br bonded to 1 Ti; 3 Br bonded to 2 Ti; 1 Br bonded to 1 H; 1 H bonded to 1 Br. Broken bonds of the surface's own: 4. New ones: 6."}, {"r²SCAN+rVV10_energy_above_this_one_eV_a_cell": 1.65, "added_atoms": "7 H bonded to 1 O; 6 Br bonded to 1 Ti; 1 Br bonded to 2 Ti. Broken bonds of the surface's own: 0. New ones: 1."}]}, "structure": {"about": "Relaxed in r²SCAN+rVV10, in Cartesian Å, and without its 54 deepest atoms.", "cell": [[11.325, 0.0, 0.0], [0.0, 11.325, 0.0], [0.0, 0.0, 28.0]], "added": ["Br 7.81 1.66 12.23", "Br 3.54 1.98 12.22", "Br 7.36 5.77 12.17", "Br 0.05 5.47 12.16", "Br 7.61 9.38 12.10", "H 10.07 2.04 12.07", "H 5.09 5.38 12.02", "H 4.11 4.12 11.98", "H 10.94 3.38 11.94", "Br 0.10 10.91 11.33", "Br 3.66 7.85 11.19", "H 7.68 3.75 11.00", "H 6.09 11.31 10.07", "H 5.67 3.17 9.49"], "others": ["O 4.23 5.05 11.68", "O 10.88 2.42 11.68", "O 7.66 3.69 10.02", "O 11.26 7.59 10.00", "O 4.10 11.29 9.97", "Ti 3.60 1.77 9.77", "O 7.01 11.32 9.74", "Ti 7.58 9.30 9.72", "Ti 7.70 1.77 9.71", "Ti 0.01 5.73 9.70", "Ti 0.02 2.10 9.69", "Ti 3.73 5.38 9.67", "Ti 7.56 5.75 9.66", "O 7.62 7.52 9.65", "O 3.51 3.67 9.65", "O 0.18 3.78 9.61", "Ti 11.31 9.25 9.55", "Ti 3.81 9.62 9.49", "O 5.63 2.20 9.38", "O 1.82 1.56 9.30", "O 9.49 1.62 9.30", "O 5.64 5.55 9.28", "O 1.91 5.84 9.27", "O 9.47 5.60 9.26", "O 9.41 9.60 9.23", "O 5.64 9.21 9.20", "O 1.89 9.50 9.19", "O 7.55 1.90 7.74", "O 3.77 1.75 7.72", "O 3.78 5.65 7.70", "O 11.32 1.85 7.69", "O 7.54 5.54 7.67", "O 0.02 5.70 7.66", "O 11.30 9.36 7.63", "O 7.55 9.43 7.60", "O 3.78 9.46 7.60", "Ti 9.45 5.62 7.29", "Ti 5.66 5.61 7.29", "Ti 1.88 5.64 7.29", "Ti 5.72 9.36 7.26", "Ti 1.88 1.84 7.25", "Ti 9.38 9.40 7.25", "Ti 9.45 1.84 7.25", "Ti 1.87 9.40 7.24", "Ti 5.63 1.84 7.24", "O 1.91 3.73 6.88", "O 9.39 7.51 6.87", "O 5.70 11.30 6.87", "O 9.47 3.73 6.86", "O 5.61 3.72 6.86", "O 5.68 7.49 6.86", "O 1.92 7.52 6.85", "O 9.43 11.30 6.84", "O 1.84 11.29 6.83"]}, "run_times": ["r²SCAN+rVV10 relaxation of the starting surface in our DFT code, with other functionals' single points, 2 runs (108 atoms): 575 to 1,186 s each on 16 vCPUs (AMD EPYC, AMD EPYC 9755).", "r²SCAN+rVV10 relaxations of a gas in our DFT code, with other functionals' single points, 3 runs (2 to 5 atoms): 189 to 800 s each on 8 vCPUs (AMD EPYC).", "relaxations with the treatment undone, on the learned potential PET-MAD-S (1.6): 53 s on 16 vCPUs (AMD EPYC 9755).", "HSE06 single points in our DFT code, from r²SCAN+rVV10's states, 2 runs (108 to 122 atoms): 47 to 123 s each on one H100.", "basin hopping on the learned potentials PET-MAD-XS and PET-MAD-S (1.6), 3 runs (122 atoms): 2,344 to 3,692 s each on 16 vCPUs (AMD EPYC, Intel Xeon).", "random changes to structures, with no calculation: 9 s on 4 vCPUs (Intel Xeon).", "relaxations with a learned potential, and not DFT, 3 runs (122 atoms): 4 to 28 s each on one shared H100.", "r²SCAN+rVV10 relaxations of a coverage's candidates in our DFT code, with other functionals' single points, 2 runs (122 atoms): 1,424 to 3,235 s each on 16 vCPUs (AMD EPYC, AMD EPYC 9755).", "r²SCAN+rVV10 relaxations of the surfaces that products leave behind, in our DFT code, with other functionals' single points (119 atoms): 4,757 s on 16 vCPUs (AMD EPYC 9755)."]}